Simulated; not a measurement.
{"formula": "InCl", "space_group": "P2_13", "property": "relaxed structure and formation energy", "method": {"name": "r²SCAN+rVV10", "program": "dft", "known_error": "On compounds with a large volume per atom in our tests, it missed measured formation enthalpies by 0.06 eV per atom and volumes by 1.7% on average. Its competing phases and elements may have used any of our builds. Put on one zero, their energies agreed within 0.13 meV per atom in nine of ten, but about one magnetic run in fifty ended in another state."}, "notes": ["A learned potential took the relaxation's first steps, and DFT finished it. No distortion of lower symmetry was looked for, except any that an order of spins or orbitals brings, so the crystal may be unstable against one.", "The hull is built from a list of measured and predicted phases of these elements, in the same method. Most of those were relaxed by a learned potential and then loosely by DFT, which in a few left the potential's cell as it was.", "A label such as In1 counts that element's sites, in the structure's order.", "The formation energy is relative to fcc In and Cl₂ molecules.", "The gap of a halide in r²SCAN+rVV10 is typically 25 to 35% too narrow, by our tests."], "caution": "Some of these results are doubtful; see the notes after them.", "structure": {"cell": {"a": 12.148}, "sites": [["In", "4a", 0.0337, 0.0337, 0.0337], ["In", "4a", 0.4642, 0.4642, 0.4642], ["In", "12b", 0.0318, 0.7488, 0.7832], ["In", "12b", 0.0287, 0.7517, 0.285], ["Cl", "4a", 0.2068, 0.2068, 0.2068], ["Cl", "4a", 0.8025, 0.8025, 0.8025], ["Cl", "12b", -0.0055, 0.3041, 0.9433], ["Cl", "12b", 0.0156, 0.3054, 0.4393]], "relaxed_in": "r²SCAN+rVV10", "before_relaxation": {"source": "a measured one from the Crystallography Open Database", "space_group": "P2_13", "cell": {"a": 12.368}, "sites": [["In", "4a", 0.032, 0.032, 0.032], ["In", "4a", 0.469, 0.469, 0.469], ["In", "12b", 0.028, 0.752, 0.778], ["In", "12b", 0.0292, 0.7487, 0.2788], ["Cl", "4a", 0.2029, 0.2029, 0.2029], ["Cl", "4a", 0.7983, 0.7983, 0.7983], ["Cl", "12b", 0.004, 0.304, 0.9472], ["Cl", "12b", 0.0097, 0.3025, 0.45]]}}, "values": {"formation_energy_eV_per_atom": -1.007, "energy_above_hull_meV_per_atom": 3, "cohesive_energy_eV_per_atom": 2.99, "band_gap_eV": 2.24, "gap_is_direct": false, "least_direct_gap_eV": 2.25, "density_g_per_cm3": 4.45, "volume_Å3_per_atom": 28.01, "magnetic_order": "none", "dimensions_of_bonding": 3, "is_polar": false, "nearest_neighbours_Å": {"In–Cl": 2.85}, "neighbours": {"In1 and In2": "3 Cl at 2.86 to 2.87 Å and 3 In at 3.40 to 3.53 Å", "In3": "6 Cl (3 at 2.85 to 2.90 and 3 at 3.35 to 3.57 Å) and 3 In (1 at 3.40 and 2 at 3.49 Å)", "In4": "5 Cl at 2.85 to 3.37 Å and 3 In (2 at 3.52 and 1 at 3.53 Å) [1 more Cl at 3.55 Å]", "Cl1": "6 In (3 at 2.91 and 3 at 3.35 Å)", "Cl2 and Cl4": "3 In at 2.85 to 2.90 Å", "Cl3": "5 In at 2.85 to 3.37 Å"}, "lowest_mixture_of_other_formulas": [{"formula": "In7Cl9", "space_group": "Pa-3", "share_of_atoms": 0.889, "formation_energy_eV_per_atom": -1.137, "structure_is_from": "the Materials Project"}, {"formula": "In", "share_of_atoms": 0.111}], "energy_above_that_mixture_meV_per_atom": 3}, "measured": ["Measured at an unlisted temperature: a = 12.368 Å (Acta Crystallographica 20, 905, 1966; COD 2310999). The relaxed volume is 5.2% smaller. In the measured cell, the relaxed fractional coordinates put every atom within 0.16 Å of its measured place.", "Measured: cohesive energy 2.95 eV per atom.", "Measured: density 4.19 g/cm³ (yellow form).", "Measured: formation enthalpy -186 kJ/mol (cubic).", "Measured: formation enthalpy -44.5 kcal/mol (298 K).", "Measured: formation enthalpy -186.2 kJ/mol (298.15 K).", "Measured: volume 29.56 Å³/atom (diffraction)."], "notes_on_the_results": {"notes": ["Its volume ends 5% smaller than in the measured structure from which it began, which is beyond the usual error.", "Through their 3 Cl, In1 and In2 each share edges with 3 In, and corners with 6 In (In–Cl–In 94 to 110°). Through its 6 Cl, In3 shares edges with 7 In, and corners with 9 In (In–Cl–In 94 to 153°). Through its 5 Cl, In4 shares edges with 5 In, and corners with 11 In (In–Cl–In 65 to 153°).", "Another structure of this formula, one from the Materials Project in space group Cmcm, lies 4 meV per atom above the crystal, which counts as a tie, and has nearly the same volume.", "The relaxed crystal is itself among the listed phases, one from the Materials Project, and the Materials Project or the COD lists a sample in its space group.", "No moments survive from a start with parallel spins.", "The band gap is indirect, from a point near k = (0.25, 0.19, 0) to a point near k = (0.28, 0, 0.06). At their nearest, the two edges' k-points lie 0.11 Å⁻¹ apart. The least direct gap lies at a point near k = (0.25, 0, 0.19). Here k is in the reciprocal axes of the conventional cell."]}, "run_times": {"relaxation_and_ground_state": ["The learned potential PET-MAD, first guess at the structure, which DFT may not use (64 atoms): 14 s on 4 vCPUs (AMD EPYC).", "r²SCAN+rVV10 single point (64 atoms, 2×2×2 k-mesh, spin-polarised): 75 s on 16 vCPUs (Intel Xeon).", "r²SCAN+rVV10 relaxation, 2 runs (64 atoms): 37 s (3×3×3 k-mesh, 2 steps) and 68 s (2×2×2 k-mesh, 7 steps) on 16 vCPUs.", "r²SCAN+rVV10 single point with band energies, 4 runs (64 atoms, 2×2×2 k-mesh): from 38 s (bands at 7 k-points) to 69 s (bands at 28 k-points) on 16 vCPUs, summing to 3.2 min.", "Together these used 1.7 vCPU-hours."]}}